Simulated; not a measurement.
{"formula": "AgZnGaAl2", "space_group": "P2_1/m", "property": "plasma frequency and Fermi velocity", "method": {"name": "r²SCAN", "program": "The DFT code and BoltzTraP2 26.3.1", "known_error": "In our tests on 28 metals, its plasma frequencies missed the measured ones by 13% in the median and were mostly too high, most of all in the magnets Fe and FeSn, at 1.7 and 2.6 times the measured."}, "notes": ["BoltzTraP2 interpolated the bands from 6773 irreducible k-points. The sums over the Fermi surface are at 300 K, without spin–orbit coupling. The plasma frequency is Drude's, unscreened. All electrons are taken to have one mean free path λ, which isn't calculated. Correlations that make electrons heavier are left out."], "structure": {"cell": {"a": 6.577, "b": 2.918, "c": 9.026, "beta": 102.95}, "sites": [["Ag", "2e", 0.1647, 0.25, 0.4494], ["Zn", "2e", 0.7616, 0.25, 0.287], ["Ga", "2e", 0.6692, 0.25, 0.9912], ["Al", "2e", 0.0782, 0.25, 0.1443], ["Al", "2e", 0.5605, 0.25, 0.6616]], "relaxed_in": "r²SCAN", "starting_structure": "a calculated one from the Alexandria database"}, "values": {"plasma_frequency_eV": 7.19, "rms_fermi_velocity_1e5_m_per_s": 11.2, "resistivity_times_mean_free_path_1e-16_ohm_m2": 11.4, "lowest_plasma_frequency_eV": 6.35, "highest_plasma_frequency_eV": 8.05, "resistivity_times_mean_free_path_along_best_axis_1e-16_ohm_m2": 9.22, "resistivity_times_mean_free_path_along_worst_axis_1e-16_ohm_m2": 14.5}, "ground_state": {"method": "r²SCAN", "program": "dft", "energy_above_hull_meV_per_atom": 93, "magnetic_order": "none"}, "notes_on_the_results": {"notes": ["The plasma frequency is 8.05 eV at 20° from the normal to the bc plane, 7.06 along b and 6.35 at 11° from [10−1], with a root mean square of 7.19. On their own k-mesh, these sums have 0.27 states per eV and atom at the Fermi level.", "The resistivity times λ is 9.22 × 10⁻¹⁶ Ω m² at 23° from the normal to the bc plane, 11.7 along b and 14.5 at 8° from [10−1], with a harmonic mean of 11.4."]}, "run_times": {"this_property": ["r²SCAN single point with band energies, 14 runs (10 atoms, 270 k-points): from 9 s (bands at 320 k-points) to 62 s (bands at 1,240 k-points) on 16 vCPUs, summing to 6.9 min.", "BoltzTraP2, band interpolation and Boltzmann transport, 4 runs (10 atoms): from 12 s (6 bands, 126 irreducible k-points) to 37 s (7 bands, 2,480 irreducible k-points) on 4 vCPUs (AMD EPYC), summing to 74 s.", "BoltzTraP2, band interpolation and Boltzmann transport (10 atoms, 7 bands, 6,773 irreducible k-points): 1.9 min on 32 vCPUs (AMD EPYC).", "Together these used 2.9 vCPU-hours."]}}